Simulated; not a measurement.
{"formula": "ScMn2Al5", "space_group": "I4/mmm", "property": "phonon-limited electrical resistivity", "method": {"name": "Harmonic phonons and their coupling to each spin's electrons by linear response in PBEsol, without spin–orbit coupling, and then the Boltzmann equation with the spins held in the ground state's order, whose result our own script scales to the converged plasma energies", "program": "dft", "known_error": "It leaves out magnons and disorder of the spins, and in our tests it gave 0.24 to 0.79 times the measured resistivities of seven magnets that are ordered at 300 K, and Fe's current a polarisation of 21%, against 77% measured in a film (arXiv:2412.20531)."}, "notes": ["The mesh of phonons stands for a supercell 12 Å wide.", "The resistivity that is given without an axis is the inverse of the conductivity's mean over directions, any mean free path is a mean too, and each plasma energy a root mean square.", "Magnons and disorder of the spins are left out. They add to the resistivity and mix the two spins' currents, the more so the nearer the ordering temperature is, which isn't calculated here.", "A magnet's phonons are interpolated plainly, with no correction from the mesh for the Fermi surface, which can put λ a fifth or more off.", "These numbers are for spins that are held in order, which can itself make directions differ. If the real crystal orders only below 300 K, or not at all, then at 300 K its current isn't polarised, and any disordered moments may scatter more than the phonons do.", "It's in PBEsol since we don't run r²SCAN's linear response on magnets.", "The remaining notes are on the crystal's structure and ground state.", "r²SCAN can give a metal moments that are too large, or that the real one lacks, and can choose the wrong order."], "caution": "Some of these results are doubtful; see the notes after them.", "structure": {"cell": {"a": 3.977, "c": 15.648}, "sites": [["Sc", "2a", 0, 0, 0], ["Mn", "4e", 0, 0, 0.2425], ["Al", "2b", 0, 0, 0.5], ["Al", "8g", 0, 0.5, 0.1369]], "relaxed_in": "r²SCAN", "starting_structure": "a calculated one from the Alexandria database"}, "values": {"resistivity_300K_microohm_cm": 22, "resistivity_by_axis_300K_microohm_cm": {"a": 16, "c": 100}, "current_weighted_mean_free_path_300K_nm": 12, "size_of_the_currents_spin_polarisation_percent": 0, "carriers_by_spin": {"each": {"plasma_energy_eV": 2.1, "states_at_fermi_level_per_eV_per_atom": 0.16, "electron_phonon_coupling_lambda": 0.17, "transport_electron_phonon_coupling": 0.18}}}, "ground_state": {"method": "r²SCAN", "program": "dft", "energy_above_hull_meV_per_atom": 15, "magnetic_order": "antiferromagnetic"}, "notes_on_the_results": {"notes": ["The values aren't for the structure given, but for the one to which it relaxes again in PBEsol, where its volume is 4.0% smaller. The moments within its atoms' spheres are 31% below the ground state's.", "The two spins conduct alike along every direction, so the current isn't polarised.", "Any mean free path isn't scaled to the converged plasma energies, and its convergence wasn't checked. With an eighth of the points on the mesh for the Fermi surface, the resistivity differs by up to 4%. For any spin that carries much of the current, the full mesh's density of states is within 3% of the converged one. The phonons' own mesh wasn't refined. The phonons were calculated directly at none of the wavevectors that would double the magnetic cell, so an instability there could be missed."]}, "run_times": {"this_property": ["PBEsol single point (16 atoms, 32 k-points, spin-polarised): 15 s on 4 vCPUs (Intel Xeon).", "PBEsol single point (16 atoms, 392 k-points, spin-polarised): 21 s on 16 vCPUs (Intel Xeon).", "PBEsol relaxation (16 atoms, 196 k-points, spin-polarised, 7 steps): 11 s on 16 vCPUs (Intel Xeon).", "PBEsol DFPT electron–phonon coupling with its ground state and Boltzmann resistivity (16 atoms, 243 k-points, 9-point q-mesh, 4,608-point fine k- and q-mesh, spin-polarised): 34 min on 60 vCPUs (Intel Xeon).", "Together these used 34 vCPU-hours."]}}